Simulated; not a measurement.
{"title": "Fe dissolved in Hf", "series": ["Fe in elemental metals, between the sites", "Fe in elemental metals, on the host's site", "Guests in Hf, between the sites", "Guests in Hf, on the host's site"], "method": "Plane-wave PAW DFT in our DFT code, in a neutral periodic cell of the ideal crystal, of fixed size, at 0 K, with no zero-point energy or spin–orbit coupling. The learned potential PET-MAD-S 1.6 proposed starting structures, and gives none of the values. r²SCAN relaxed them with quicker settings: a 2×2×2 k-mesh, a smearing of 0.2 eV, coarser grids, larger cores for a host's late metals, and plane waves that fade out around 390 eV. r²SCAN's energies are single points at those structures, on a 5×5×5 mesh (interpolated from a coarser one) with that cutoff at 510 eV and a search for lower electronic and magnetic states, and are extrapolated from a smearing of 0.1 eV to none. PBEsol, RPBE and optB86b-vdW gave single points on the coarse mesh, with spin only where r²SCAN has moments and with those structures stretched to each one's own lattice, and take r²SCAN's correction for the mesh.", "definitions": "A solution energy is that of putting one guest atom in the crystal, and is positive where that costs energy. The guest comes from body-centred cubic Fe, whose atoms' moments, in μB, are 2.6 in r²SCAN, 2.1 in PBEsol, 2.2 in RPBE and 2.1 in optB86b-vdW. A removed host atom joins the host. A relaxation volume is by how much the defect would swell the crystal at a fixed shape (which the bulk modulus also assumes), from the cell's pressure. The strain energy is roughly what that swelling would take off the solution energy, and hasn't been taken off. A route's highest saddle includes the making of any vacancy, and so is its activation energy in equilibrium, along its easiest direction. Routes and sites that aren't listed aren't compared, and may be lower.", "known_errors": "These solution energies haven't been checked against measurements. Fast diffusers' activation energies in Ti and Zr were on average 24% off the measured ones. That misses our mark for the values. In metals, solutes' activation energies by vacancies were on average 6% off the measured ones, and their differences 74%. That misses our mark for the differences. In tests, a final mesh 1.6 times as dense moved 9 solution energies by 0.03 eV on average (0.9% of their size, and 0.06 eV at most). Cells of twice the size moved 15 solution energies by 0.05 eV on average (1.4% of their size, and 0.19 eV at most). VASP in our DFT code's place moved 9 solution energies by 0.01 eV on average (0.3% of their size, and 0.03 eV at most).", "host": {"name": "Hf", "structure": "hexagonal close-packed", "space_group": "P6_3/mmc (194)", "r²SCAN lattice constants, Å": [3.199, 3.199, 5.047], "r²SCAN bulk modulus, GPa": 110, "supercell": "96 sites, at least 12.79 Å from their images"}, "sites": {"on the Hf site": {"solution energy, eV": {"r²SCAN": 0.99, "PBEsol": 1.09, "RPBE": 0.94, "optB86b-vdW": 1.02}, "agreement": "r²SCAN, PBEsol, RPBE and optB86b-vdW put it from 0.94 to 1.09 eV, a spread of 15% of r²SCAN's value.", "in r²SCAN": {"guest's nearest atoms' distances, Å": {"Hf": [3.07, 3.07, 3.08, 3.08, 3.08, 3.08, 3.15, 3.15, 3.15, 3.15, 3.16, 3.16]}, "guest's moment, μB": 3.14, "relaxation volume, Å³": -9.0, "those distances in the perfect crystal, Å": {"Hf": [3.13, 3.13, 3.13, 3.13, 3.13, 3.13, 3.2, 3.2, 3.2, 3.2, 3.2, 3.2]}, "guest's distance from the site, Å": 0.0, "largest move of a host atom, Å": 0.06, "strain energy of the fixed cell, eV": 0.01, "atoms around the guest (x y z from it, Å)": "Hf -1.56 -0.90 2.49; Hf -1.56 -0.90 -2.49; Hf 0.00 1.81 -2.49; Hf 0.00 1.81 2.49; Hf 1.56 -0.90 -2.49; Hf 1.56 -0.90 2.49; Hf 1.55 -2.74 0.00; Hf 3.15 0.03 0.00; Hf -1.55 -2.74 0.00; Hf 1.60 2.72 0.00; Hf -1.60 2.72 0.00; Hf -3.16 0.03 0.00"}}, "added, as an interstitial": {"solution energy, eV": {"r²SCAN": 2.09, "PBEsol": 1.43, "RPBE": 1.56, "optB86b-vdW": 1.42}, "agreement": "r²SCAN, PBEsol, RPBE and optB86b-vdW put it from 1.42 to 2.09 eV, a spread of 32% of r²SCAN's value.", "in r²SCAN": {"form": "The guest lies off the sites, 1.87 Å from the nearest.", "guest's nearest atoms' distances, Å": {"Hf": [2.38, 2.42, 2.42, 2.42, 2.42, 2.59]}, "guest's moment, μB": 0.0, "relaxation volume, Å³": 14.7, "atoms around the guest (x y z from it, Å)": "Hf -1.69 -0.96 -1.37; Hf 1.98 -0.80 -1.14; Hf 0.30 -1.72 1.67; Hf 0.28 2.12 -1.14; Hf -1.34 1.13 1.67; Hf 1.81 1.05 1.53; Hf -2.85 -1.64 1.40; Hf 0.21 -3.46 -0.95", "strain energy of the fixed cell, eV": 0.03}}}, "compared": {"lowest of these sites": {"r²SCAN": "Hf site", "PBEsol": "Hf site", "RPBE": "Hf site", "optB86b-vdW": "Hf site"}, "each route's highest saddle over the guest on its lowest site, eV": {"as an interstitial": {"r²SCAN": 1.22, "PBEsol": 0.49, "RPBE": 0.8, "optB86b-vdW": 0.59}, "by vacancies": {"r²SCAN": 3.33, "PBEsol": 3.0, "RPBE": 2.86, "optB86b-vdW": 2.93}}, "lowest of these routes": {"r²SCAN": "as an interstitial", "PBEsol": "as an interstitial", "RPBE": "as an interstitial", "optB86b-vdW": "as an interstitial"}}, "run_times": ["r²SCAN relaxation of the perfect supercell, in our DFT code (96 atoms): 105 s on 16 vCPUs (AMD EPYC).", "r²SCAN single points at the full cutoff, on the fine mesh with a search for lower electronic states, and on the coarse mesh, in our DFT code (96 atoms): 1,486 s on 32 vCPUs (AMD EPYC).", "single points in PBEsol, RPBE, optB86b-vdW, in our DFT code (96 atoms): 652 s on 8 vCPUs (AMD EPYC).", "relaxations of a reference crystal or molecule in each functional, in our DFT code, 4 runs (2 atoms): 9 to 22 s each on 8 vCPUs (AMD EPYC).", "a search for single sites' forms with the learned potential PET-MAD-S 1.6, which only proposes structures (96 atoms): 79 s on 4 vCPUs (AMD EPYC).", "r²SCAN relaxations of one site, in our DFT code (96 atoms): 1,920 s on 8 vCPUs (AMD EPYC 9755).", "r²SCAN single points at the full cutoff, on the fine mesh with a search for lower electronic states, and on the coarse mesh, in our DFT code, 7 runs (96 to 97 atoms): 63 to 138 s each on one H100.", "single points in PBEsol, RPBE, optB86b-vdW, in our DFT code, 2 runs (96 to 97 atoms): 51 to 115 s each on one H100.", "a search for forms and paths with the learned potential PET-MAD-S 1.6, which only proposes structures (97 atoms): 504 s on 8 vCPUs (AMD EPYC).", "a stretch of the search for the lowest path, which is many r²SCAN relaxations and elastic bands, in our DFT code (97 atoms): 2,229 s on one H100."]}